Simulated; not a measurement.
{"formula": "Ag2PbAuBr8", "space_group": "P2/m", "property": "relaxed structure and formation energy", "method": {"name": "r²SCAN+rVV10", "program": "dft", "known_error": "On compounds with a large volume per atom in our tests, it missed measured formation enthalpies by 0.06 eV per atom and volumes by 1.7% on average. Its competing phases and elements may have used any of our builds. Put on one zero, their energies agreed within 0.13 meV per atom in nine of ten, but about one magnetic run in fifty ended in another state."}, "notes": ["A learned potential took the relaxation's first steps, and DFT finished it. No distortion of lower symmetry was looked for, except any that an order of spins or orbitals brings, so the crystal may be unstable against one.", "The values with spin–orbit coupling rest on a further run, with no atom moved and the spins started along c. All the others leave it out. In our tests on four compounds of Pb, formation energies lay 0.12 eV per atom below measured enthalpies on average without the coupling, and 0.03 below with it.", "The hull is built from a list of measured and predicted phases of these elements, in the same method. Most of those were relaxed by a learned potential and then loosely by DFT, which in a few left the potential's cell as it was.", "In our tests the cohesive energies of 22 transition metals missed by 0.4 eV per atom on average, and a compound carries its elements' errors in proportion.", "Without spin–orbit coupling, which lowers free atoms of Tl, Pb, Bi and Po, the cohesive energy is too high.", "The states at the Fermi level are averaged over about 0.1 eV.", "A label such as Br1 counts that element's sites, in the structure's order.", "Our list of phases has no other structure of this formula, so none was compared.", "Without a U, r²SCAN+rVV10 can turn an insulating oxide or halide with moments into a metal.", "r²SCAN+rVV10 can give a metal moments that are too large, or that the real one lacks, and can choose the wrong order."], "caution": "Some of these results are doubtful; see the notes after them.", "structure": {"cell": {"a": 6.309, "b": 8.08, "c": 7.151, "beta": 89.95}, "sites": [["Ag", "2i", 0, 0.2596, 0], ["Pb", "1g", 0.5, 0, 0.5], ["Au", "1h", 0.5, 0.5, 0.5], ["Br", "2m", 0.2055, 0, 0.1622], ["Br", "2n", 0.2355, 0.5, 0.1415], ["Br", "4o", 0.2591, 0.2901, 0.6463]], "relaxed_in": "r²SCAN+rVV10", "before_relaxation": {"source": "a calculated one from the Alexandria database", "space_group": "P2/m", "cell": {"a": 6.733, "b": 8.156, "c": 7.473, "beta": 93.42}, "sites": [["Ag", "2i", 0, 0.2569, 0], ["Pb", "1g", 0.5, 0, 0.5], ["Au", "1h", 0.5, 0.5, 0.5], ["Br", "2m", 0.1928, 0, 0.168], ["Br", "2n", 0.2111, 0.5, 0.1519], ["Br", "4o", 0.284, 0.2899, 0.6461]]}}, "values": {"formation_energy_eV_per_atom": -0.406, "energy_above_hull_meV_per_atom": 82, "cohesive_energy_eV_per_atom": 2.5, "band_gap_eV": 0.0, "states_at_fermi_level_per_eV_per_atom": 0.46, "unenhanced_sommerfeld_coefficient_mJ_per_K2_per_mol_of_atoms": 1.09, "density_g_per_cm3": 5.74, "volume_Å3_per_atom": 30.38, "magnetic_order": "ferromagnetic", "kind_of_order_is_decided_in_this_method": false, "net_moment_μB_per_formula_unit": 1.18, "formation_energy_with_spin_orbit_eV_per_atom": -0.383, "band_gap_with_spin_orbit_eV": 0.0, "states_at_fermi_level_with_spin_orbit_per_eV_per_atom": 0.48, "dimensions_of_bonding": 3, "is_polar": false, "nearest_neighbours_Å": {"Au–Br": 2.51, "Ag–Br": 2.65, "Pb–Br": 2.98}, "neighbours": {"Ag": "6 Br (2 at 2.65, 2 at 2.73 and 2 at 3.02 Å) [AgBr₆ octahedron, uneven bonds, angles 79 to 99°]", "Pb": "6 Br (4 at 2.98 and 2 at 3.05 Å) [PbBr₆ octahedron, angles 76 to 104°]", "Au": "6 Br (4 at 2.51 and 2 at 3.06 Å) [AuBr₄ square, angles 85 to 95°]", "Br1": "2 Ag at 2.73 Å (101° apart) and 1 Pb at 3.05 Å", "Br2": "2 Ag at 2.65 Å (94° apart) and 1 Au at 3.06 Å", "Br3": "1 Au at 2.51 Å, 1 Pb at 2.98 Å and 1 Ag at 3.02 Å"}, "shortest_distances_of_other_pairs_Å": {"Ag–Ag": 3.88}, "lowest_mixture_of_other_formulas": [{"formula": "AgAuBr4", "space_group": "C2/c", "share_of_atoms": 0.5, "formation_energy_eV_per_atom": -0.293, "structure_is_by_analogy": true}, {"formula": "PbBr2", "space_group": "Pnma", "share_of_atoms": 0.25, "formation_energy_eV_per_atom": -1.055, "structure_is_from": "the Materials Project"}, {"formula": "Ag3Br4", "space_group": "C2/m", "share_of_atoms": 0.194, "formation_energy_eV_per_atom": -0.397, "structure_is_by_analogy": true}, {"formula": "Br2", "share_of_atoms": 0.056}], "energy_above_that_mixture_meV_per_atom": 82}, "notes_on_the_results": {"notes": ["Through its 6 Br, Ag shares edges with 2 Ag, and corners with 4 Pb and 4 Au. Through its 6 Br, Pb shares edges with 2 Au, and corners with 8 Ag. Through its 6 Br, Au shares edges with 2 Pb, and corners with 8 Ag.", "The crystal's strongest bonds, judged by their lengths, formed layers before its relaxation, and now form a three-dimensional network. A bond that joins them, Ag–Br, has shortened from 3.37 to 3.02 Å.", "The formation energy is relative to fcc Ag, fcc Pb, fcc Au and solid Br₂.", "The magnetic order is undecided, since the lowest states are too close to rank with confidence."]}, "run_times": {"relaxation_and_ground_state": ["The learned potential PET-MAD, first guess at the structure, which DFT may not use (12 atoms): 17 s on 4 vCPUs (AMD EPYC).", "r²SCAN+rVV10 single point, 2 runs (12 atoms): 17 s (48 k-points, light settings) and 63 s (36 k-points, spin-polarised) on 4 vCPUs (Intel Xeon).", "r²SCAN+rVV10 single point, 20 runs (spin-polarised): from 7 s (12 atoms, 54 k-points, light settings) to 77 s (24 atoms, 128 k-points) on 16 vCPUs (Intel Xeon), summing to 7.9 min.", "r²SCAN+rVV10 relaxation (12 atoms, 96 k-points, spin-polarised, 9 steps): 1.8 min on 16 vCPUs (Intel Xeon).", "r²SCAN+rVV10 single point with band energies (12 atoms, 256 k-points, bands at 207 k-points, spin-polarised): 61 s on 16 vCPUs (Intel Xeon).", "r²SCAN+rVV10 single point with density of states (12 atoms, 54 k-points, 432-point k-mesh for the density of states, spin-polarised): 31 s on 16 vCPUs (Intel Xeon).", "r²SCAN+rVV10+SOC single point with density of states (12 atoms, 54 k-points, 432-point k-mesh for the density of states): 66 s on 16 vCPUs (Intel Xeon).", "Together these used 3.4 vCPU-hours."]}}